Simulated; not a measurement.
{"material": "amorphous SiO₂/largely crystalline HfO₂ with an oxide layer of 50% Ga and 50% Sc, at 3.6×10¹⁴ cations/cm²", "family": "thinner and thicker dipole layers between amorphous silica and largely crystalline hafnia", "design": {"dopant": "Sc", "codopant": "Ga", "share": 50, "cations": 4}, "added_cations_1e14_per_cm2": {"Ga": 1.81, "Sc": 1.81}, "method": "Learned potentials made this structure. NEP89 quenched the two films, and PET-MAD relaxed them, and then, with every mass set to 25 u, melted the middle of the stack at 5000 K, held it at 3200 K for 4.5 ps, cooled it to 1400 K in 9 ps and then to 100 K, and relaxed it. r²SCAN at 500 eV (PAW, Γ point, dipole correction) then relaxed it for up to 12 steps, towards 0.12 eV/Å. Atoms tagged 0 stayed where the potentials put them, and those tagged 2 moved as one body. The undoped stacks' and crystalline oxides' values were calculated beforehand in the DFT code, with the same PAW files. A threshold shift is the vacuum step of a blank, which is the same stack with a layer of HfO₂, less this stack's. The blank's layer has as many cations as this one. What HSE06 adds to the blank is taken from a blank with eight. No cell was tested for whether bonds still join the silica to the hafnia.", "check_against_measurements": "At this dose the method failed its check. With La, Al and Y, mean shifts from the blank were 0.165 V off, where predicting no shift gives 0.166, though the three came out in the measured order. From the stack with no layer, which wasn't the check's zero, they were 0.05 V off. The measured values were interpolated or scaled from other doses, and the other elements and quantities are unchecked at this one. No measured shift was compared for Ga. Measured with Sc alone, in other stacks: −0.05 V for a whole film of its oxide, with fixed charge taken out (Adachi et al., ECS Transactions 11(4), 157, 2007).", "limits": "There is no silicon channel, gate metal or fixed charge, and the layer was put at the interface by hand. The potentials have no explicit long-range electrostatics. PET-MAD's energies favour large dipoles more than r²SCAN's do, so it probably exaggerates differences between layers. The slab's free faces can set its gap. The melt's height is fixed by an assumed volume for each oxide, which the added thickness mostly repeats.", "note": "This is one small glass. Its step scatters from glass to glass by 0.6 to 1.2 V, depending on the layer, so only the mean of many is a prediction. A state's shares are as the DFT code divides it among the atoms, and another division would give other shares.", "zero_of_the_shifts": "The blank only adds HfO₂ to HfO₂, which should shift nothing, yet its vacuum step lies 0.21 ± 0.05 V from that of the stack with no layer, for an unknown cause. So the zero of these shifts is unsure by about that much, and those from the blank were mostly more negative than the measured ones. This layer's mean shift is negative from the blank and positive from the stack with no layer, so the calculation doesn't show which way it moves a threshold.", "threshold_shift_of_all_cells_V": {"mean": -0.055, "standard_error": 0.077, "cells": 127, "mean_from_the_stack_with_no_layer": 0.153}, "r2SCAN": {"vacuum_step_hafnia_less_silica_eV": -1.343, "slab_gap_eV": 4.503, "highest_filled_state_shares": {"O": 0.95, "Si": 0.0, "Hf": 0.05, "Sc": 0.0, "Ga": 0.0}, "lowest_empty_state_shares": {"O": 0.41, "Si": 0.0, "Hf": 0.56, "Sc": 0.01, "Ga": 0.02}, "threshold_shift_V": 0.03, "largest_force_left_eV_per_angstrom": 0.082, "dopants": {"Ga": {"effective_coordination_number": 4.43, "oxygen_bond_angstrom": 1.883, "share_of_its_oxygens_on_Si": 0.25, "share_of_its_oxygens_on_Hf": 0.88}, "Sc": {"effective_coordination_number": 5.05, "oxygen_bond_angstrom": 2.078, "share_of_its_oxygens_on_Si": 0.3, "share_of_its_oxygens_on_Hf": 0.8}}, "Si_O_Si_bridges": 44, "oxygens_on_one_Si": 8, "O_O_bonds": 0}, "structure_from_the_learned_potentials": {"cell_angstrom": [10.5, 10.5, 27.0], "elements": "O Si O Si O O O Si Si Si Si O O O O O O O Si O O O O O O O O Si Si O O O Si Si Si Si O O O O O Si O Si Si O O Si O O O Si Si Si O O Si O O O O O O O O O O Si Si O O Si O O O O Hf O Hf O Hf O O O O O O O Hf O O O O Hf O Hf Hf Hf Hf Hf O O O O O O O O Hf Hf O O O O O O O O Hf Hf O O Hf O Hf O O Hf O Hf O Hf O O Hf O Hf O Hf Hf O Hf O O O O O Sc O Sc Ga O Ga O", "tags": "1110001101110111100011001101110100101100111100011110000000010000010000011221121111111212211212212211222212111121112221121222222221121121221211221111111111", "positions_angstrom": [[8.794, 7.709, 12.109], [1.86, 3.148, 10.845], [6.463, 2.657, 9.726], [8.991, 2.382, 6.346], [5.299, 9.043, 7.245], [9.316, 6.219, 5.26], [4.94, 9.42, 14.282], [9.245, 2.398, 11.333], [4.609, 7.704, 7.828], [4.14, 4.951, 11.336], [6.81, 3.983, 10.607], [1.845, 9.784, 9.856], [9.418, 9.768, 7.608], [0.308, 2.851, 11.26], [6.251, 7.859, 11.575], [4.074, 6.478, 11.83], [4.16, 5.139, 9.707], [3.86, 3.095, 8.134], [1.38, 1.75, 6.705], [6.755, 5.609, 5.253], [2.874, 4.028, 11.817], [4.587, 7.814, 9.482], [10.026, 8.776, 5.259], [5.055, 3.831, 5.994], [7.09, 5.272, 9.672], [8.708, 1.433, 10.115], [8.08, 2.36, 7.7], [4.693, 7.827, 11.123], [9.98, 6.676, 11.468], [0.842, 7.612, 11.361], [10.437, 7.407, 7.458], [8.211, 3.668, 11.388], [5.292, 5.45, 5.926], [2.692, 6.386, 6.277], [2.526, 0.668, 9.365], [8.342, 5.941, 8.886], [3.91, 9.054, 11.844], [9.579, 5.936, 10.042], [0.071, 2.704, 6.619], [8.96, 0.892, 5.642], [1.809, 4.055, 9.509], [3.67, 9.7, 13.338], [10.101, 5.731, 12.78], [0.722, 9.19, 10.869], [9.948, 10.167, 6.11], [8.339, 5.241, 7.445], [8.464, 3.611, 5.427], [7.48, 1.605, 9.001], [9.076, 1.824, 12.873], [0.486, 10.247, 12.044], [5.59, 4.264, 11.643], [4.161, 2.634, 6.612], [5.199, 0.071, 7.76], [8.218, 5.172, 5.826], [0.951, 0.298, 6.107], [2.693, 2.35, 5.94], [10.4, 7.28, 5.827], [2.547, 5.174, 7.37], [3.906, 0.121, 8.739], [9.951, 8.977, 9.891], [8.208, 7.57, 8.727], [5.4, 6.366, 7.293], [3.919, 6.022, 5.243], [6.625, 0.3, 8.468], [1.715, 1.569, 8.269], [2.606, 1.724, 10.6], [4.995, 1.237, 6.634], [9.597, 8.398, 8.458], [3.162, 4.442, 8.698], [3.12, 7.67, 7.171], [1.366, 6.71, 5.426], [7.378, 8.493, 12.543], [10.367, 4.333, 15.965], [1.88, 9.396, 21.753], [1.881, 5.898, 21.757], [0.237, 2.702, 18.1], [3.949, 4.046, 17.644], [1.878, 2.396, 21.753], [1.229, 0.616, 13.689], [0.174, 5.867, 18.124], [6.227, 9.259, 15.816], [5.466, 5.753, 18.088], [0.665, 2.5, 14.258], [7.662, 3.562, 16.826], [5.386, 0.762, 16.143], [4.285, 4.148, 19.743], [7.705, 0.009, 15.159], [9.535, 4.154, 19.742], [3.031, 7.647, 21.329], [2.957, 9.363, 17.496], [10.385, 9.858, 14.877], [9.538, 7.646, 19.744], [2.695, 7.335, 16.048], [3.027, 0.647, 21.326], [6.806, 0.649, 19.94], [9.435, 7.546, 17.643], [0.445, 9.396, 20.224], [5.696, 5.898, 20.228], [4.098, 7.487, 17.587], [9.305, 10.432, 16.375], [9.532, 0.653, 19.741], [1.56, 4.148, 19.939], [9.571, 9.4, 21.692], [9.569, 2.401, 21.693], [10.457, 7.292, 15.833], [9.573, 5.898, 21.699], [8.06, 8.841, 16.959], [7.16, 2.469, 14.465], [1.583, 9.01, 15.982], [9.335, 4.172, 17.711], [6.81, 4.15, 19.937], [8.168, 5.99, 17.528], [1.85, 0.637, 15.824], [2.48, 4.114, 16.121], [4.281, 0.648, 19.743], [7.132, 5.898, 21.756], [4.322, 9.399, 21.701], [2.278, 9.135, 14.052], [1.26, 2.527, 16.329], [8.277, 0.649, 21.325], [2.889, 2.23, 17.69], [4.322, 5.896, 21.696], [8.281, 7.647, 21.327], [1.565, 7.648, 19.937], [3.028, 4.146, 21.327], [7.129, 2.4, 21.754], [6.812, 7.647, 19.939], [5.692, 2.399, 20.227], [7.131, 9.397, 21.754], [4.074, 0.595, 17.665], [5.573, 7.296, 16.097], [5.693, 9.397, 20.228], [5.434, 9.307, 17.909], [2.938, 5.818, 17.997], [0.442, 2.398, 20.224], [8.068, 5.223, 14.772], [8.279, 4.149, 21.327], [1.556, 0.647, 19.937], [9.127, 3.287, 14.615], [0.444, 5.899, 20.227], [5.415, 2.407, 18.098], [6.606, 5.524, 16.314], [4.287, 7.654, 19.746], [4.319, 2.398, 21.696], [7.309, 10.098, 12.347], [0.121, 9.316, 17.658], [3.158, 0.737, 13.179], [9.128, 6.798, 14.181], [9.494, 1.873, 16.04], [1.503, 5.791, 16.515], [7.556, 0.897, 13.553], [7.416, 8.051, 14.13], [6.242, 2.443, 16.208], [5.23, 4.065, 16.011]]}, "structure_after_r2SCAN": {"cell_angstrom": [10.5, 10.5, 27.0], "elements": "O Si O Si O O O Si Si Si Si O O O O O O O Si O O O O O O O O Si Si O O O Si Si Si Si O O O O O Si O Si Si O O Si O O O Si Si Si O O Si O O O O O O O O O O Si Si O O Si O O O O Hf O Hf O Hf O O O O O O O Hf O O O O Hf O Hf Hf Hf Hf Hf O O O O O O O O Hf Hf O O O O O O O O Hf Hf O O Hf O Hf O O Hf O Hf O Hf O O Hf O Hf O Hf Hf O Hf O O O O O Sc O Sc Ga O Ga O", "tags": "1110001101110111100011001101110100101100111100011110000000010000010000011221121111111212211212212211222212111121112221121222222221121121221211221111111111", "positions_angstrom": [[8.981, 7.381, 11.973], [1.865, 3.098, 10.844], [6.479, 2.639, 9.725], [8.991, 2.382, 6.346], [5.299, 9.043, 7.245], [9.316, 6.219, 5.26], [5.239, 8.983, 14.104], [9.27, 2.307, 11.279], [4.609, 7.704, 7.828], [4.162, 4.865, 11.347], [6.849, 3.939, 10.63], [1.86, 9.716, 9.727], [9.418, 9.768, 7.608], [0.306, 2.812, 11.211], [6.393, 7.514, 11.498], [4.094, 6.396, 11.829], [4.187, 5.079, 9.72], [3.86, 3.095, 8.134], [1.38, 1.75, 6.705], [6.755, 5.609, 5.253], [2.9, 3.941, 11.822], [4.651, 7.723, 9.455], [10.026, 8.776, 5.259], [5.055, 3.831, 5.994], [7.139, 5.246, 9.722], [8.725, 1.372, 10.054], [8.08, 2.36, 7.7], [4.83, 7.656, 11.071], [10.202, 6.459, 11.284], [1.019, 7.43, 11.083], [10.437, 7.407, 7.458], [8.236, 3.571, 11.416], [5.292, 5.45, 5.926], [2.692, 6.386, 6.277], [2.517, 0.64, 9.344], [8.342, 5.941, 8.886], [4.142, 8.964, 11.71], [9.682, 5.809, 9.871], [0.071, 2.704, 6.619], [8.96, 0.892, 5.642], [1.826, 4.028, 9.522], [3.947, 9.412, 13.266], [10.447, 5.505, 12.56], [0.824, 9.028, 10.753], [9.948, 10.167, 6.11], [8.339, 5.241, 7.445], [8.464, 3.611, 5.427], [7.482, 1.592, 8.983], [9.156, 1.581, 12.747], [0.659, 9.974, 12.02], [5.622, 4.207, 11.661], [4.161, 2.634, 6.612], [5.199, 0.071, 7.76], [8.218, 5.172, 5.826], [0.951, 0.298, 6.107], [2.693, 2.35, 5.94], [10.4, 7.28, 5.827], [2.547, 5.174, 7.37], [3.906, 0.121, 8.739], [9.962, 8.932, 9.9], [8.208, 7.57, 8.727], [5.4, 6.366, 7.293], [3.919, 6.022, 5.243], [6.625, 0.3, 8.468], [1.715, 1.569, 8.269], [2.569, 1.644, 10.624], [4.995, 1.237, 6.634], [9.597, 8.398, 8.458], [3.162, 4.442, 8.698], [3.12, 7.67, 7.171], [1.366, 6.71, 5.426], [7.562, 8.117, 12.432], [10.589, 3.866, 15.81], [2.111, 8.878, 21.547], [2.112, 5.38, 21.552], [0.464, 2.217, 17.934], [4.182, 3.582, 17.454], [2.11, 1.878, 21.548], [1.505, 0.221, 13.635], [0.402, 5.367, 17.926], [6.477, 8.793, 15.68], [5.7, 5.249, 17.876], [0.851, 2.029, 14.163], [7.917, 3.109, 16.542], [5.547, 0.261, 15.973], [4.516, 3.63, 19.538], [7.956, -0.421, 15.052], [9.766, 3.636, 19.537], [3.262, 7.129, 21.123], [3.17, 8.819, 17.374], [10.665, 9.455, 14.819], [9.77, 7.128, 19.538], [2.931, 6.85, 15.837], [3.259, 0.128, 21.12], [7.037, 0.131, 19.735], [9.664, 7.045, 17.458], [0.676, 8.878, 20.018], [5.927, 5.38, 20.022], [4.332, 6.989, 17.385], [9.53, 9.98, 16.298], [9.763, 0.135, 19.535], [1.791, 3.63, 19.733], [9.802, 8.882, 21.486], [9.8, 1.882, 21.488], [10.694, 6.825, 15.649], [9.804, 5.38, 21.494], [8.296, 8.351, 16.801], [7.289, 1.999, 14.353], [1.822, 8.523, 15.842], [9.558, 3.704, 17.535], [7.041, 3.631, 19.732], [8.388, 5.503, 17.31], [2.183, 0.175, 15.793], [2.719, 3.623, 15.936], [4.512, 0.13, 19.538], [7.363, 5.38, 21.551], [4.553, 8.881, 21.496], [2.57, 8.766, 13.937], [1.497, 2.061, 16.211], [8.508, 0.13, 21.12], [3.12, 1.796, 17.598], [4.553, 5.377, 21.491], [8.512, 7.129, 21.122], [1.796, 7.129, 19.732], [3.259, 3.628, 21.122], [7.36, 1.882, 21.549], [7.043, 7.128, 19.734], [5.923, 1.881, 20.022], [7.362, 8.878, 21.548], [4.203, 0.1, 17.455], [5.809, 6.821, 15.9], [5.924, 8.879, 20.023], [5.653, 8.812, 17.716], [3.156, 5.336, 17.796], [0.674, 1.88, 20.019], [8.317, 4.788, 14.546], [8.51, 3.63, 21.121], [1.788, 0.129, 19.731], [9.25, 2.832, 14.553], [0.676, 5.381, 20.022], [5.672, 1.917, 17.883], [6.829, 5.054, 16.084], [4.518, 7.135, 19.541], [4.55, 1.879, 21.49], [7.544, 9.714, 12.219], [0.36, 8.801, 17.532], [3.44, 0.454, 13.221], [9.376, 6.391, 13.991], [9.714, 1.403, 15.951], [1.732, 5.303, 16.294], [7.75, 0.474, 13.442], [7.65, 7.633, 14.004], [6.41, 1.952, 16.054], [5.45, 3.601, 15.814]]}, "run_times": ["melt and quench of 2 cells with the learned potential PET-MAD, 64 runs (154 atoms): 1,962 to 5,348 s each on 4 vCPUs (AMD EPYC, Intel Xeon).", "r²SCAN relaxation, 128 runs (154 atoms): 89 to 797 s each on 16 vCPUs (AMD EPYC, Intel Xeon).", "HSE06 single point, 4 runs (154 atoms): 390 to 873 s each on 16 vCPUs (AMD EPYC, Intel Xeon)."]}